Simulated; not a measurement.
{"formula": "VCo3Ni12", "space_group": "P4/mmm", "property": "altermagnetism and spin splitting", "method": {"name": "r²SCAN", "program": "dft", "known_error": "Its classing of a given order agreed with a second analysis for all 137 antiferromagnets in our tests, so it is as sure as the calculated order and structure."}, "notes": ["These values belong to the calculated collinear order, which may well not be the real one, and another order would have others.", "The remaining notes are on the crystal's structure and ground state.", "r²SCAN puts the magnetic metals Cr, Fe and Co too low in energy beside many of their compounds, so one that has been made can seem unstable, most of all where that element is among its competing phases.", "r²SCAN can give a metal moments that are too large, or that the real one lacks, and can choose the wrong order."], "caution": "The crystal's structure or ground state is in some doubt; see the notes after the results.", "values": {"is_altermagnet": false, "largest_spin_moment_within_a_sphere_μB": 2.13}, "structure": {"cell": {"a": 3.499, "c": 14.013}, "sites": [["V", "1a", 0, 0, 0], ["Co", "1b", 0, 0, 0.5], ["Co", "2g", 0, 0, 0.2525], ["Ni", "1c", 0.5, 0.5, 0], ["Ni", "1d", 0.5, 0.5, 0.5], ["Ni", "2h", 0.5, 0.5, 0.2503], ["Ni", "4i", 0, 0.5, 0.125], ["Ni", "4i", 0, 0.5, 0.3758]], "relaxed_in": "r²SCAN", "starting_structure": "a calculated one from the Alexandria database"}, "ground_state": {"method": "r²SCAN", "program": "dft", "energy_above_hull_meV_per_atom": 34, "magnetic_order": "antiferromagnetic", "kind_of_order_is_decided_in_this_method": false}, "notes_on_the_results": {"notes": ["In the calculated order, spins are parallel out to 7.00 Å, and opposed in all of the Ni3–Ni3 pairs at 7.02 Å and in all of the Co2–Co2 pairs at 7.08 Å. That leaves out the Ni atoms with smaller moments. An element's sites are numbered as they come in the structure. The real crystal's pattern can be another.", "It isn't an altermagnet, since a translation takes one spin's atoms to the other's, which makes the two spins' bands the same at every k-point. None of the orders that were searched is one.", "The remaining notes are on the crystal's structure and ground state.", "The magnetic order is undecided, since the lowest states are too close to rank with confidence."]}}